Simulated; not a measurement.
{"formula": "RbMgSnTe3", "space_group": "P2_1/m", "property": "orbital make-up of the electronic states", "method": {"name": "r²SCAN+rVV10, with Löwdin's projections of the states", "program": "our DFT code", "known_error": "In our tests on 61 crystals, our DFT code and VASP agreed within 0.05 eV on a centre and 1 point on a share nine times in ten, but another choice of orbitals often changes a share by 10 to 60% of itself, and typically moves a centre by 0.1 eV, or by 0.3 for an early metal's d and 0.7 for a metal's p."}, "notes": ["Our DFT code projects the states on free atoms' orbitals, made orthogonal by Löwdin's method, and our own script averages over energy, so counts and shares are approximate.", "A shell's centre is the mean energy of the middle 80% of its filled states, over all its element's atoms, and its marks are the means around their 10% and 90% points. Its count includes its share of the bonds, so a formally empty shell has one too.", "Energies are from the Fermi level, and states are counted down to −17 eV. A shell may have gaps between its marks, so its centre is a mean and needn't be a level. Weight in a distant band can pull a mark far out, and the centre too.", "Densities of states are of both spins, and are converged to about 5%, except beside narrow peaks and in dips. Those at the Fermi level are averaged over about 0.1 eV, so beside a steep edge they take in its tail.", "The empty d shell of Rb isn't projected on, though those of Ca, Sr and Ba are. So the other atoms' figures take in part of that weight, and can read up to about a fifth higher than they would beside one of those three.", "The rest of the states lies in shells that aren't named, such as most elements' outer s, or in no orbital, as between the atoms. Most metals' empty p shells aren't projected on, so their neighbours' counts and shares take in part of that weight.", "These states are calculated without spin–orbit coupling, which would split Rb 4p, Sn 5p and Te 5p."], "structure": {"cell": {"a": 9.988, "b": 4.32, "c": 10.675, "beta": 108.08}, "sites": [["Rb", "2e", 0.214, 0.25, 0.2517], ["Mg", "2e", 0.084, 0.25, 0.6158], ["Sn", "2e", 0.6663, 0.25, 0.1144], ["Te", "2e", 0.1169, 0.25, 0.8854], ["Te", "2e", 0.5251, 0.25, 0.8312], ["Te", "2e", 0.7927, 0.25, 0.4688]], "relaxed_in": "r²SCAN+rVV10", "starting_structure": "a calculated one from the Alexandria database"}, "values": {"filled_shells": {"Rb 4p": {"electrons_per_atom": 6.0, "centre_eV": -11.67, "lower_mark_eV": -11.9, "upper_mark_eV": -11.3}, "Sn 5s": {"electrons_per_atom": 1.7, "centre_eV": -6.54, "lower_mark_eV": -10.4, "upper_mark_eV": -0.7}, "Sn 5p": {"electrons_per_atom": 2.1, "centre_eV": null, "lower_mark_eV": null, "upper_mark_eV": -1.9}, "Te 5s": {"electrons_per_atom": 1.8, "centre_eV": -10.85, "lower_mark_eV": -11.8, "upper_mark_eV": -8.3}, "Te 5p": {"electrons_per_atom": 4.8, "centre_eV": -2.19, "lower_mark_eV": -4.3, "upper_mark_eV": -1.0}}, "states_at_the_fermi_level_per_eV_per_atom": 0.34, "mean_states_per_eV_per_atom_in_ranges_from_the_fermi_level": {"−1.5 to 0 eV": 0.54, "−0.3 to 0 eV": 0.38, "0 to 0.3 eV": 0.39, "0 to 1.5 eV": 0.11}, "shares_at_the_fermi_level_percent": {"Te 5p": 66, "Sn 5s": 24, "Sn 5p": 3, "Te 5s": 1, "the rest": 6}, "states_at_the_fermi_level_per_eV_per_atom_of_its_element": {"Sn 5s": 0.48, "Sn 5p": 0.069, "Te 5s": 0.006, "Te 5p": 0.45}}, "ground_state": {"method": "r²SCAN+rVV10", "program": "our DFT code", "energy_above_hull_meV_per_atom": 81, "magnetic_order": "none"}, "notes_on_the_results": {"notes": ["Part of Sn 5p lies far down, among the s bands, which pull its lower mark down to −11.0 eV, and can pull its centre too, which comes out at −4.03 eV, so neither is given as a value.", "Within 1.5 eV of the Fermi level the density of states, per eV and atom and averaged over about 0.1 eV, is highest (1.39) at −1.30 eV. It stays above half of that from −2.33 to −1.07 eV, which reaches beyond those 1.5 eV. Within 1.5 eV of the Fermi level it is lowest (0.000) at +1.25 eV."]}, "run_times": {"this_property": ["Our DFT code, r²SCAN+rVV10 single point with density of states (12 atoms, 128 k-points, 735-point k-mesh for the density of states): 2.5 min on 16 vCPUs (Intel Xeon)."]}}